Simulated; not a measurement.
{"material": "amorphous Sn₅₃In₄₇ oxide", "family": "amorphous oxide semiconductors", "design": {"base": "In", "second": "Sn", "second_percent": 53, "third": null, "third_percent": 0, "fourth": null, "fourth_percent": 0}, "nominal_atomic_percent": {"In": 17.0, "O": 63.83, "Sn": 19.17}, "method": "One cell of this glass, which learned potentials quenched from the melt and DFT then relaxed. One cell's values scatter about the glass's. Springs kept the hot anions from pairing. So fast a quench leaves more disorder than a real glass has, and the composition may really crystallise or unmix. VASP then calculated the cells in r²SCAN+rVV10 at one k-point, without spin. A cell counts as relaxed if no force is over 0.15 eV/Å. A learned potential proposes how the ions follow a strain or a field, and directions in which it slides are pinned. That can leave one cell's modulus a fifth too high. The moduli are Voigt's averages, an upper bound. Neighbours are counted within 1.32 times the cation's usual distance to its three nearest anions, and their means are over the cations. The mean bond length averages each kind of bond's median. The formation energy is from the elements' crystals and molecules, whose runs had their own cutoff and k-meshes, with no correction. The electrons' responses are plain r²SCAN's. ε∞ is from our DFT code, by perturbation theory on a 3×3×3 mesh, with the cells as VASP had relaxed them. The ions' part of κ is VASP's, with Born charges from a finite field at one k-point. The spectrum is VASP's, of independent electrons on a 3×3×3 mesh, with the empty bands raised by HSE06's shift. Tauc's line is fitted where α is 30,000 to 200,000 per cm, and no gap is given where it ends well below the cells' lowest transitions. The index is at 633 nm, from our DFT code's ε∞, with that spectrum's dispersion.", "check_against_measurements": {"summary": "Against measurements on dense films and bulk glasses of oxides and oxynitrides, this method's mean error, and its root-mean-square error in a change, were: density 1% low and 5% (45 cases); Young's modulus 18% low and 21% (29 cases); index 1% high and 3% (34 cases); dielectric constant κ 3% low and 37% (76 cases); Tauc gap 13% low and 23% (31 cases, and 1 with no value). Over amorphous materials of all sorts, they were 1% high and 2% for 50 bond lengths, and 1% high and 13% for 53 coordination numbers. No formation energy or thermal conductivity was compared. Those cases had ε∞ from VASP's finite field at one k-point, so the index and κ with our DFT code's ε∞ haven't been compared with measurements.", "properties": {"density": {"bar": "met", "least_change_taken_as_resolved": "12%"}, "Young's modulus": {"bar": "missed, with an error in a change of 21% (23% among films), against a bar of 11% and 64% for predicting no change", "least_change_taken_as_resolved": "26%"}, "refractive index": {"bar": "missed, with an error in a change of 4.1% among films, against a bar of 3.5% and 19% for predicting no change", "least_change_taken_as_resolved": "7%"}, "dielectric constant κ": {"bar": "missed, with an error in a change of 37% (45% among films), against a bar of 15% and 90% for predicting no change", "least_change_taken_as_resolved": "57%"}, "mean bond length": {"bar": "missed, with an error in a change of 2.7% among films, against a bar of 2% and 22% for predicting no change", "least_change_taken_as_resolved": "4%"}, "mean coordination number": {"bar": "missed, with an error in a change of 13% (15% among films), against a bar of 10% and 69% for predicting no change", "least_change_taken_as_resolved": "17%"}}}, "atoms_in_the_cell": {"In": 16, "O": 62, "Sn": 19}, "density_g_per_cm3": 6.673, "youngs_modulus_gpa": 120.52, "mean_coordination": 5.8, "mean_bond_length_angstrom": 2.105, "formation_energy_ev_per_atom": -1.781, "static_dielectric_constant": 15.435, "refractive_index": 2.146, "bulk_modulus_gpa": 110.039, "shear_modulus_gpa": 45.74, "electronic_dielectric_constant": 4.345, "hse06_gap_between_levels_at_gamma_ev": 2.142, "failures": [], "structure_from_the_learned_potential": {"cubic_cell_side_angstrom": 10.828, "positions_angstrom": {"In": [[7.573, 3.001, 9.129], [10.143, 9.192, 1.412], [3.686, 5.591, 10.454], [1.785, 6.522, 2.649], [4.49, 3.317, 7.94], [5.737, 6.886, 7.638], [10.009, 1.892, 6.503], [9.344, 0.466, 9.656], [4.302, 10.145, 8.333], [0.629, 9.089, 8.49], [3.774, 5.059, 5.286], [10.255, 3.255, 0.823], [10.471, 7.729, 5.242], [8.506, 6.835, 2.61], [3.825, 0.076, 3.21], [1.185, 3.253, 8.722]], "O": [[2.019, 0.679, 4.344], [10.818, 4.584, 10.223], [2.328, 7.177, 9.855], [7.429, 5.441, 1.363], [5.172, 6.068, 3.648], [5.627, 3.185, 9.726], [1.023, 8.292, 6.669], [2.94, 4.318, 8.96], [9.707, 10.067, 7.926], [5.29, 5.016, 6.786], [1.129, 1.559, 7.314], [10.794, 9.954, 10.396], [6.72, 7.853, 0.972], [7.404, 10.303, 9.436], [4.007, 1.288, 7.908], [8.491, 3.091, 5.411], [0.264, 2.892, 4.815], [2.945, 2.174, 0.075], [9.364, 7.184, 0.548], [7.096, 8.213, 3.688], [1.48, 7.737, 4.218], [6.437, 2.733, 7.002], [1.036, 2.612, 2.064], [8.263, 4.965, 9.348], [5.308, 9.812, 2.062], [2.329, 10.028, 9.561], [7.698, 5.909, 6.861], [0.152, 0.248, 1.863], [10.394, 3.887, 7.595], [3.194, 3.271, 6.222], [2.963, 10.061, 6.716], [10.381, 5.575, 2.825], [4.489, 4.357, 1.263], [0.327, 1.855, 10.126], [9.627, 8.571, 3.389], [7.841, 5.181, 3.958], [2.543, 4.811, 3.65], [9.341, 2.576, 2.654], [8.286, 10.312, 1.297], [8.654, 8.502, 5.967], [5.78, 8.932, 7.37], [9.833, 0.335, 4.799], [3.739, 6.901, 6.342], [8.761, 1.728, 8.131], [6.197, 0.873, 0.492], [5.504, 6.187, 9.632], [5.795, 3.48, 4.46], [7.717, 7.593, 8.753], [10.588, 7.002, 8.765], [3.75, 7.334, 1.574], [2.702, 10.287, 1.42], [4.015, 2.058, 2.465], [7.205, 0.653, 3.64], [4.763, 9.198, 10.137], [7.37, 10.776, 6.118], [8.597, 2.135, 0.057], [1.962, 5.211, 0.983], [6.544, 2.914, 1.798], [4.574, 0.848, 5.082], [1.038, 7.896, 1.162], [3.989, 8.94, 4.117], [10.129, 5.748, 5.724]], "Sn": [[0.426, 6.466, 10.615], [8.216, 9.813, 4.465], [2.723, 3.579, 2.079], [7.814, 1.4, 1.832], [4.919, 2.348, 0.586], [2.76, 8.431, 5.617], [6.169, 4.6, 2.705], [6.389, 1.536, 5.339], [6.999, 4.42, 5.817], [9.483, 5.634, 7.765], [7.417, 6.499, 10.427], [7.809, 9.352, 7.669], [0.254, 1.322, 3.535], [6.455, 9.734, 0.337], [1.548, 0.601, 0.244], [3.005, 8.683, 0.245], [2.814, 1.26, 6.181], [9.773, 4.296, 4.264], [5.27, 7.976, 2.863]]}}, "structure_relaxed_by_dft": {"cubic_cell_side_angstrom": 10.816, "positions_angstrom": {"In": [[7.561, 3.011, 9.122], [10.129, 9.179, 1.404], [3.688, 5.589, 10.452], [1.77, 6.513, 2.645], [4.492, 3.324, 7.938], [5.736, 6.886, 7.647], [9.993, 1.854, 6.503], [9.329, 0.473, 9.652], [4.312, 10.142, 8.323], [0.629, 9.106, 8.465], [3.736, 5.072, 5.305], [10.249, 3.273, 0.819], [10.45, 7.712, 5.23], [8.497, 6.818, 2.606], [3.826, 0.078, 3.209], [1.204, 3.233, 8.709]], "O": [[2.015, 0.661, 4.343], [0.01, 4.583, 10.192], [2.331, 7.172, 9.834], [7.415, 5.425, 1.362], [5.154, 6.056, 3.656], [5.619, 3.193, 9.73], [1.005, 8.303, 6.65], [2.942, 4.325, 8.952], [9.695, 10.083, 7.898], [5.285, 5.029, 6.772], [1.129, 1.53, 7.316], [10.777, 9.932, 10.37], [6.723, 7.842, 0.978], [7.389, 10.303, 9.42], [4.009, 1.295, 7.91], [8.47, 3.065, 5.406], [0.263, 2.868, 4.819], [2.941, 2.164, 0.066], [9.361, 7.169, 0.54], [7.08, 8.206, 3.686], [1.472, 7.734, 4.207], [6.425, 2.736, 7.003], [1.033, 2.612, 2.063], [8.272, 4.964, 9.35], [5.296, 9.797, 2.054], [2.332, 10.03, 9.552], [7.71, 5.889, 6.868], [0.154, 0.248, 1.848], [10.401, 3.857, 7.578], [3.179, 3.271, 6.225], [2.961, 10.051, 6.718], [10.368, 5.546, 2.807], [4.484, 4.358, 1.272], [0.323, 1.855, 10.12], [9.613, 8.551, 3.375], [7.833, 5.172, 3.958], [2.532, 4.807, 3.655], [9.329, 2.584, 2.661], [8.283, 10.305, 1.29], [8.636, 8.486, 5.957], [5.773, 8.928, 7.342], [9.824, 0.309, 4.776], [3.714, 6.907, 6.353], [8.744, 1.736, 8.129], [6.184, 0.87, 0.49], [5.504, 6.176, 9.63], [5.793, 3.468, 4.457], [7.692, 7.606, 8.752], [10.577, 7.003, 8.742], [3.749, 7.314, 1.567], [2.704, 10.279, 1.421], [3.998, 2.06, 2.468], [7.197, 0.652, 3.626], [4.762, 9.172, 10.122], [7.362, 10.771, 6.109], [8.589, 2.151, 0.062], [1.953, 5.201, 0.984], [6.53, 2.905, 1.812], [4.572, 0.853, 5.081], [1.043, 7.895, 1.159], [3.978, 8.929, 4.113], [10.145, 5.722, 5.705]], "Sn": [[0.434, 6.468, 10.589], [8.2, 9.798, 4.451], [2.716, 3.584, 2.081], [7.81, 1.406, 1.824], [4.91, 2.347, 0.592], [2.745, 8.432, 5.611], [6.156, 4.593, 2.709], [6.391, 1.541, 5.327], [6.991, 4.416, 5.815], [9.503, 5.604, 7.754], [7.417, 6.494, 10.416], [7.802, 9.351, 7.653], [0.26, 1.311, 3.527], [6.45, 9.72, 0.335], [1.553, 0.601, 0.237], [3.006, 8.675, 0.246], [2.81, 1.259, 6.179], [9.759, 4.266, 4.253], [5.257, 7.961, 2.863]]}}, "run_times": ["melt and quench on the learned potential PET-MAD-S 1.6, 3 runs (97 atoms): 3,631 to 4,503 s each on 16 vCPUs (AMD EPYC, Intel Xeon).", "r²SCAN response to a field in our DFT code, 4 runs (97 to 102 atoms): 26 to 31 s each on one H100."]}